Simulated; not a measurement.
{"formula": "CsInVCl6", "space_group": "P312", "property": "refractive index and optical absorption", "method": {"name": "r²SCAN+U+rVV10 by independent particles, moved to HSE06's gap, without excitons, local fields, phonons or spin–orbit coupling", "program": "dft", "known_error": "We have no test on magnets, and in our tests on 54 other crystals with direct gaps over 1.2 eV, it missed the refractive index measured below the gap by 3% on average."}, "notes": ["In a magnet one shift for all transitions is crude, and those within an ion's own shell, which colour many such crystals, are missing.", "Spin–orbit coupling, which is left out, may change the gap and this spectrum.", "The onsets share the error of HSE06's gap. In our tests on 44 magnetic insulators of 3d metals, HSE06 missed the measured gap, mostly an edge of absorption, by 0.7 eV on average, and was usually too wide.", "The remaining notes are on the crystal's structure and ground state.", "In our tests on five chlorides and bromides, the gap in r²SCAN with a U was up to 1.5 eV too narrow.", "r²SCAN+U+rVV10 can choose the wrong magnetic order, or give one to a crystal that really has none."], "caution": "Some of these results are doubtful; see the notes after them.", "values": {"refractive_index_at_long_wavelengths": 1.71, "electronic_permittivity": 2.91, "refractive_index_at_589_nm": 1.75, "refractive_index_at_589_nm_by_polarisation": {"across c": 1.76, "along c": 1.71}, "birefringence_at_long_wavelengths": 0.035, "birefringence_at_589_nm": 0.057, "abbe_number": 20, "onset_of_direct_absorption_at_1_per_μm_eV": 3.13, "onset_above_band_gap_eV": 0.18, "onset_of_direct_absorption_at_10_per_μm_eV": 3.27, "direct_absorption_at_589_nm_per_μm": 0, "efficiency_of_an_ideal_solar_cell_0.5_μm_thick_by_direct_absorption_percent": 2.4}, "structure": {"cell": {"a": 6.481, "c": 7.801}, "sites": [["Cs", "1a", 0, 0, 0], ["In", "1d", "1/3", "2/3", 0.5], ["V", "1f", "2/3", "1/3", 0.5], ["Cl", "6l", 0.3673, 0.0048, 0.3169]], "relaxed_in": "r²SCAN+U+rVV10 (U = 1 eV on V)", "starting_structure": "a calculated one from the Alexandria database"}, "ground_state": {"method": "r²SCAN+U+rVV10", "program": "dft", "energy_above_hull_meV_per_atom": 30, "magnetic_order": "antiferromagnetic"}, "notes_on_the_results": {"notes": ["Every transition is moved up by 0.76 eV, which makes the least direct gap 2.95 eV, as in HSE06. That is also its band gap.", "The transition across r²SCAN+U+rVV10's least direct gap is forbidden or nearly so: its Kane energy 2|p|²/m is under 0.01 eV. The first transition at that point whose mean Kane energy is 1 eV or more lies 2.61 eV higher.", "Some polarisation reaches 1 per μm at 3.10 eV, but from 4.44 to 5.34 eV none does, and only at 5.59 eV do they all. By axis, it is first reached at 3.10 eV across c and 5.59 eV along c. In between, the strongest absorption falls back to 0.00 per μm, at 3.69 eV.", "Up to 10 eV, the mean ε₂, smoothed by 0.1 eV, has peaks of 1.2 at 3.3 eV, 1.2 at 6.1 eV, 1.4 at 6.8 eV and 4.7 at 7.9 eV.", "Sunlight (AM1.5G) offers 2.2 mA/cm² above the band gap of 2.95 eV, of which a film 500 nm thick on a mirror, with no reflection at its front, absorbs 1.0. With only the radiative loss of a perfect absorber with that gap, a film's efficiency would be 2.4%.", "The order of its spins splits polarisations that the given structure makes alike, so the spread of the onsets is unsure, and the birefringence may owe something to that order.", "A weaker band lies below the main absorption, and the onset at 1 per μm may be either's."]}, "run_times": {"this_property": ["HSE06 single point with band energies (18 atoms, 12 k-points, bands at 4 k-points, spin-polarised): 43 s on 32 vCPUs (Intel Xeon).", "r²SCAN+U+rVV10 single point with independent-particle optics (18 atoms, 90 k-points, 186 bands, k·p interpolation between the k-points, spin-polarised): 4.2 min on 16 vCPUs (Intel Xeon).", "r²SCAN+U+rVV10 single point with independent-particle optics (18 atoms, 90 k-points, 1 k-point for the optics, 45 empty bands, spin-polarised): 1.8 min on 16 vCPUs (Intel Xeon).", "Together these used 2.0 vCPU-hours."]}}